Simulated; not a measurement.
{"formula": "Li2GeS3", "space_group": "Cmc2_1", "property": "refractive index and optical absorption", "method": {"name": "r²SCAN by independent particles, moved to HSE06's gap, without excitons, local fields, phonons or spin–orbit coupling", "program": "dft", "known_error": "In our tests on 54 crystals with direct gaps over 1.2 eV, it missed the refractive index measured below the gap by 3% on average, while Abbe numbers were about a quarter too high, and absorption near the edge was often only half the measured."}, "notes": ["The onsets share the error of HSE06's gap. In our tests on 150 semiconductors to which it gave 1 to 4 eV, HSE06 missed the measured gap by 0.3 eV on average, and was up to about 1 eV too narrow in ionic ones.", "Coordinates of k are in the reciprocal axes of the conventional cell.", "The remaining notes are on the crystal's structure and ground state.", "The gap in r²SCAN is typically 20 to 30% too narrow, by our tests."], "caution": "The crystal's structure or ground state is in some doubt; see the notes after the results.", "structure": {"cell": {"a": 11.752, "b": 6.793, "c": 6.142}, "sites": [["Li", "8b", 0.1667, 0.154, 0], ["Ge", "4a", 0, 0.3334, 0.4844], ["S", "4a", 0, 0.3495, 0.8617], ["S", "8b", 0.1563, 0.1886, 0.3904]], "relaxed_in": "r²SCAN", "starting_structure": "a calculated one, made by putting other elements into a structure from the Materials Project or the Crystallography Open Database and relaxing it with the learned potential PET-OMat"}, "values": {"refractive_index_at_long_wavelengths": 2.12, "electronic_permittivity": 4.5, "refractive_index_at_589_nm": 2.21, "refractive_index_at_589_nm_by_polarisation": {"along a": 2.21, "along b": 2.17, "along c": 2.24}, "birefringence_at_long_wavelengths": 0.052, "birefringence_at_589_nm": 0.071, "abbe_number": 18, "onset_of_direct_absorption_at_1_per_μm_eV": 3.84, "onset_above_band_gap_eV": 0.33, "onset_of_direct_absorption_at_10_per_μm_eV": 4.06, "direct_absorption_at_589_nm_per_μm": 0, "efficiency_of_an_ideal_solar_cell_0.5_μm_thick_by_direct_absorption_percent": 0.2}, "ground_state": {"method": "r²SCAN", "program": "dft", "energy_above_hull_meV_per_atom": 0, "magnetic_order": "none"}, "notes_on_the_results": {"notes": ["Every transition is moved up by 0.75 eV, which makes the least direct gap 3.76 eV, as in HSE06. The band gap in HSE06 is 3.51 eV, and without phonons nothing is absorbed between the two.", "The transition across r²SCAN's least direct gap, at a point near k = (1, 0.3, 0.27), is weak: its Kane energy 2|p|²/m is 0.06 eV, as a mean over polarisations (0.17 along a, 0.00 along b and 0.00 along c). The first transition at that point whose mean Kane energy is 1 eV or more lies 0.67 eV higher.", "Some polarisation reaches 1 per μm at 3.79 eV, and at 3.98 eV all of them do, a spread of 0.19 eV. By axis, it is first reached at 3.79 eV along a, 3.98 eV along b and 3.94 eV along c.", "Up to 11 eV, the mean ε₂, smoothed by 0.1 eV, has 5 peaks, of which the lowest in energy and the most prominent are 3.5 at 4.5 eV, 8.9 at 7.3 eV, 7.0 at 8.3 eV and 6.4 at 9.6 eV.", "The remaining notes are on the crystal's structure and ground state.", "Learned potentials relaxed some other structures of this formula and put them higher, and DFT didn't calculate them, so one may still be lower."]}, "run_times": {"this_property": ["HSE06 single point with band energies (12 atoms, 48 k-points, bands at 3 k-points): 11 s on 16 vCPUs (AMD EPYC).", "r²SCAN single point with independent-particle optics (12 atoms, 72 k-points, 36-point k-mesh for the optics, 86 bands, k·p interpolation between the k-points): 21 s on 4 vCPUs (AMD EPYC).", "r²SCAN single point with independent-particle optics (12 atoms, 72 k-points, 1 k-point for the optics, 23 empty bands): 9 s on 4 vCPUs (AMD EPYC).", "Together these used 4.9 vCPU-minutes."]}}